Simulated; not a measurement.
{"formula": "MoPd9Zn2", "space_group": "P4/mmm", "property": "relaxed structure and formation energy", "method": {"name": "r²SCAN", "program": "dft", "known_error": "On alloys and other crystals with few anions or none in our tests, it missed measured formation enthalpies by 0.05 eV per atom and volumes by 1.5% on average. Its competing phases and elements may have used any of our builds. Put on one zero, their energies agreed within 0.13 meV per atom in nine of ten, but about one magnetic run in fifty ended in another state."}, "notes": ["A learned potential took the relaxation's first steps, and DFT finished it. No distortion of lower symmetry was looked for, except any that an order of spins or orbitals brings, so the crystal may be unstable against one.", "The hull is built from a list of measured and predicted phases of these elements, in the same method. Most of those were relaxed by a learned potential and then loosely by DFT, which in a few left the potential's cell as it was.", "In our tests the cohesive energies of 22 transition metals missed by 0.4 eV per atom on average, and a compound carries its elements' errors in proportion.", "The states at the Fermi level are averaged over about 0.1 eV.", "A label such as Pd1 counts that element's sites, in the structure's order.", "The formation energy is relative to bcc Mo, fcc Pd (ferromagnetic in r²SCAN, unlike the real metal; the moments lower that metal by about 10 meV per Pd atom) and hcp Zn.", "Our list of phases has no other structure of this formula, so none was compared."], "values": {"formation_energy_eV_per_atom": -0.252, "energy_above_hull_meV_per_atom": 32, "cohesive_energy_eV_per_atom": 4.04, "band_gap_eV": 0.0, "states_at_fermi_level_per_eV_per_atom": 0.67, "unenhanced_sommerfeld_coefficient_mJ_per_K2_per_mol_of_atoms": 1.59, "density_g_per_cm3": 11.19, "volume_Å3_per_atom": 14.65, "magnetic_order": "none", "dimensions_of_bonding": 3, "is_polar": false, "nearest_neighbours_Å": {"Pd–Zn": 2.7, "Mo–Pd": 2.72, "Pd–Pd": 2.72}, "neighbours": {"Mo": "12 Pd (8 at 2.72 and 4 at 2.74 Å) [cuboctahedron]", "Pd1": "8 Pd at 2.72 Å and 4 Mo at 2.74 Å [cuboctahedron]", "Pd2": "4 Zn at 2.70 Å and 8 Pd (4 at 2.74 and 4 at 2.77 Å) [cuboctahedron]", "Pd3": "4 Zn at 2.74 Å and 8 Pd (4 at 2.76 and 4 at 2.77 Å) [cuboctahedron]", "Pd4": "2 Mo at 2.72 Å, 8 Pd (2 at 2.72, 4 at 2.74 and 2 at 2.76 Å) and 2 Zn at 2.83 Å [cuboctahedron]", "Zn": "12 Pd (4 at 2.70, 4 at 2.74 and 4 at 2.83 Å) [cuboctahedron]"}, "shortest_distances_of_other_pairs_Å": {"Zn–Zn": 3.75, "Mo–Mo": 3.88, "Mo–Zn": 3.97}, "lowest_mixture_of_other_formulas": [{"formula": "Pd2Zn", "space_group": "Pnma", "share_of_atoms": 0.5, "formation_energy_eV_per_atom": -0.48, "structure_is_from": "the Materials Project"}, {"formula": "MoPd8", "space_group": "I4/mmm", "share_of_atoms": 0.375, "formation_energy_eV_per_atom": -0.092, "structure_is_from": "Alexandria"}, {"formula": "MoPd2", "space_group": "Immm", "share_of_atoms": 0.125, "formation_energy_eV_per_atom": -0.079, "structure_is_from": "the Materials Project"}], "energy_above_that_mixture_meV_per_atom": 32}, "structure": {"cell": {"a": 3.877, "c": 11.692}, "sites": [["Mo", "1a", 0, 0, 0], ["Pd", "1c", 0.5, 0.5, 0], ["Pd", "2e", 0, 0.5, 0.5], ["Pd", "2h", 0.5, 0.5, 0.3312], ["Pd", "4i", 0, 0.5, 0.1632], ["Zn", "2g", 0, 0, 0.3397]], "relaxed_in": "r²SCAN", "before_relaxation": {"source": "a calculated one from the Alexandria database", "space_group": "P4/mmm", "cell": {"a": 3.912, "c": 11.834}, "sites": [["Mo", "1a", 0, 0, 0], ["Pd", "1c", 0.5, 0.5, 0], ["Pd", "2e", 0, 0.5, 0.5], ["Pd", "2h", 0.5, 0.5, 0.3309], ["Pd", "4i", 0, 0.5, 0.1627], ["Zn", "2g", 0, 0, 0.3391]]}}, "notes_on_the_results": {"notes": ["No lower state came from starting with parallel or opposed spins. The first, coarse run had moments, which died in the relaxation."]}, "run_times": {"relaxation_and_ground_state": ["The learned potential PET-MAD, first guess at the structure, which DFT may not use (12 atoms): 15 s on 4 vCPUs (AMD EPYC).", "r²SCAN single point, 9 runs (12 atoms): from 10 s (243 k-points, light settings) to 29 s (243 k-points, spin-polarised, light settings) on 4 vCPUs (AMD EPYC), summing to 2.4 min.", "r²SCAN single point, 3 runs (24 atoms, spin-polarised, light settings): from 16 s (100 k-points) to 23 s (128 k-points) on 16 vCPUs (AMD EPYC), summing to 55 s.", "r²SCAN relaxation, 2 runs (12 atoms, 200 k-points, spin-polarised, 4 steps): 16 to 20 s each on 16 vCPUs (AMD EPYC).", "r²SCAN single point with band energies (12 atoms, 256 k-points, bands at 126 k-points): 12 s on 16 vCPUs (AMD EPYC).", "Together these used 38 vCPU-minutes."]}}